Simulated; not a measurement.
{"series": "A molecule breaks one of a surface atom's bonds (the etchant: H₂O; the surface: amorphous Si₃N₄ with 4.3 NH₂ and 4.3 NH per nm²; the site: 1; the bond: to *N (a back bond); the atom's end groups: (OH); the atom's bonds to the solid: 3)", "what_changes": "the proton's relay", "about": "These values are gathered from the members' own records, and the series may have further members that aren't given here. A pair of members is compared in the methods that have both. The methods disagree on it if two put it in opposite orders, each by more than any stated margin, and it's otherwise too close to tell if one is within that margin. Signs are counted likewise. A percentage is null where the mean size is within the margin. Agreement between methods doesn't show that they're right.", "quantities": [{"quantity": "the barrier from the lowest earlier minimum on the surface to the saddle, in eV", "methods_and_checks": ["Plane-wave PAW DFT on slabs in VASP 6.6.1, with no zero-point terms. A learned potential proposed the structures, r²SCAN+rVV10 converged them, and any other method is a single point on those. Where 17 saddles from the same search were set against experiments, mostly for small molecules on silicon and metals, r²SCAN+rVV10's energy from the gas was off by 0.38 eV on average (70% of their mean size), and too low in 16. Against seven measured activation energies of eliminations from silanes, halodisilanes and germanes in the gas, r²SCAN+rVV10 with zero-point terms was off by 0.18 eV on average (8%), and missed our mark on the changes between like reactions (0.28 eV off, or about 100% of their mean size). On those molecules ωB97M-V (7%) and CCSD(T) (5%) met our marks. The highest step of one atom's removal didn't predict the measured activation energies of eight whole etches of Si and SiO₂, and missed our mark. Three of those, all by halogens or their atoms, had a stage for which no path to a stable product was found, and the other five were off by 0.8 eV on average (about 80%). These checks, and any counts of repeated searches, are from calculations in our DFT code, another code. The quickest 26 of 28 steps that were searched afresh in both codes had the same sort of outcome, though in one a search found only a part of the path. Their r²SCAN+rVV10 barriers and other energies differed by a mean 0.018 eV (under 2%), and by at most 0.05 eV but for two reaction energies (0.13 and 0.28 eV), whose searches probably found different products. The other 2 weren't compared. RPBE has no dispersion term, so can put a state that dispersion binds, as it does a large adsorbed molecule, far too high. The methods' agreement is therefore also counted without it."], "members": [{"member": "H₂O", "note": "Its own record lists a doubt.", "r²SCAN+rVV10": 1.64, "HSE06-D3(BJ)": 1.77, "rev-vdW-DF2": 1.59, "RPBE": 1.93}, {"member": "a group of the surface", "note": "Its own record lists a doubt.", "r²SCAN+rVV10": 2.08, "HSE06-D3(BJ)": 2.17, "rev-vdW-DF2": 1.97, "RPBE": 2.1}, {"member": "none", "note": "Its own record lists a doubt.", "r²SCAN+rVV10": 1.04, "HSE06-D3(BJ)": 1.11, "rev-vdW-DF2": 0.97, "RPBE": 1.14}], "agreement": {"margin": 0.03, "all methods but RPBE": {"on_each_member's_sign": {"agree": 3, "disagree": 0}, "on_each_pair's_order": {"agree": 3, "disagree": 0}}, "all methods": {"on_each_member's_sign": {"agree": 3, "disagree": 0}, "on_each_pair's_order": {"agree": 3, "disagree": 0}}, "HSE06-D3(BJ) against r²SCAN+rVV10": {"on_each_member's_sign": {"agree": 3, "disagree": 0}, "on_each_pair's_order": {"agree": 3, "disagree": 0}, "mean_difference": 0.0967, "mean_absolute_difference_as_percent_of_the_mean_size": 6.1, "mean_absolute_difference_in_changes_between_members_as_percent_of_their_mean_size": 5.8}, "rev-vdW-DF2 against r²SCAN+rVV10": {"on_each_member's_sign": {"agree": 3, "disagree": 0}, "on_each_pair's_order": {"agree": 3, "disagree": 0}, "mean_difference": -0.0767, "mean_absolute_difference_as_percent_of_the_mean_size": 4.8, "mean_absolute_difference_in_changes_between_members_as_percent_of_their_mean_size": 5.8}, "RPBE against r²SCAN+rVV10": {"on_each_member's_sign": {"agree": 3, "disagree": 0}, "on_each_pair's_order": {"agree": 3, "disagree": 0}, "mean_difference": 0.137, "mean_absolute_difference_as_percent_of_the_mean_size": 8.6, "mean_absolute_difference_in_changes_between_members_as_percent_of_their_mean_size": 26.0}}}, {"quantity": "the largest rise on the whole way from the reactants to the products, any desorption included, in eV", "methods_and_checks": ["Plane-wave PAW DFT on slabs in VASP 6.6.1, with no zero-point terms. A learned potential proposed the structures, r²SCAN+rVV10 converged them, and any other method is a single point on those. Where 17 saddles from the same search were set against experiments, mostly for small molecules on silicon and metals, r²SCAN+rVV10's energy from the gas was off by 0.38 eV on average (70% of their mean size), and too low in 16. Against seven measured activation energies of eliminations from silanes, halodisilanes and germanes in the gas, r²SCAN+rVV10 with zero-point terms was off by 0.18 eV on average (8%), and missed our mark on the changes between like reactions (0.28 eV off, or about 100% of their mean size). On those molecules ωB97M-V (7%) and CCSD(T) (5%) met our marks. The highest step of one atom's removal didn't predict the measured activation energies of eight whole etches of Si and SiO₂, and missed our mark. Three of those, all by halogens or their atoms, had a stage for which no path to a stable product was found, and the other five were off by 0.8 eV on average (about 80%). These checks, and any counts of repeated searches, are from calculations in our DFT code, another code. The quickest 26 of 28 steps that were searched afresh in both codes had the same sort of outcome, though in one a search found only a part of the path. Their r²SCAN+rVV10 barriers and other energies differed by a mean 0.018 eV (under 2%), and by at most 0.05 eV but for two reaction energies (0.13 and 0.28 eV), whose searches probably found different products. The other 2 weren't compared. RPBE has no dispersion term, so can put a state that dispersion binds, as it does a large adsorbed molecule, far too high. The methods' agreement is therefore also counted without it."], "members": [{"member": "H₂O", "note": "Its own record lists a doubt.", "r²SCAN+rVV10": 1.64, "HSE06-D3(BJ)": 1.77, "rev-vdW-DF2": 1.59, "RPBE": 1.93}, {"member": "a group of the surface", "note": "Its own record lists a doubt.", "r²SCAN+rVV10": 2.08, "HSE06-D3(BJ)": 2.17, "rev-vdW-DF2": 1.97, "RPBE": 2.1}, {"member": "none", "note": "Its own record lists a doubt.", "r²SCAN+rVV10": 1.04, "HSE06-D3(BJ)": 1.11, "rev-vdW-DF2": 0.97, "RPBE": 1.14}], "agreement": {"margin": 0.03, "all methods but RPBE": {"on_each_member's_sign": {"agree": 3, "disagree": 0}, "on_each_pair's_order": {"agree": 3, "disagree": 0}}, "all methods": {"on_each_member's_sign": {"agree": 3, "disagree": 0}, "on_each_pair's_order": {"agree": 3, "disagree": 0}}, "HSE06-D3(BJ) against r²SCAN+rVV10": {"on_each_member's_sign": {"agree": 3, "disagree": 0}, "on_each_pair's_order": {"agree": 3, "disagree": 0}, "mean_difference": 0.0967, "mean_absolute_difference_as_percent_of_the_mean_size": 6.1, "mean_absolute_difference_in_changes_between_members_as_percent_of_their_mean_size": 5.8}, "rev-vdW-DF2 against r²SCAN+rVV10": {"on_each_member's_sign": {"agree": 3, "disagree": 0}, "on_each_pair's_order": {"agree": 3, "disagree": 0}, "mean_difference": -0.0767, "mean_absolute_difference_as_percent_of_the_mean_size": 4.8, "mean_absolute_difference_in_changes_between_members_as_percent_of_their_mean_size": 5.8}, "RPBE against r²SCAN+rVV10": {"on_each_member's_sign": {"agree": 3, "disagree": 0}, "on_each_pair's_order": {"agree": 3, "disagree": 0}, "mean_difference": 0.137, "mean_absolute_difference_as_percent_of_the_mean_size": 8.6, "mean_absolute_difference_in_changes_between_members_as_percent_of_their_mean_size": 26.0}}}, {"quantity": "the saddle's energy from the gas, in eV", "methods_and_checks": ["Plane-wave PAW DFT on slabs in VASP 6.6.1, with no zero-point terms. A learned potential proposed the structures, r²SCAN+rVV10 converged them, and any other method is a single point on those. Where 17 saddles from the same search were set against experiments, mostly for small molecules on silicon and metals, r²SCAN+rVV10's energy from the gas was off by 0.38 eV on average (70% of their mean size), and too low in 16. Against seven measured activation energies of eliminations from silanes, halodisilanes and germanes in the gas, r²SCAN+rVV10 with zero-point terms was off by 0.18 eV on average (8%), and missed our mark on the changes between like reactions (0.28 eV off, or about 100% of their mean size). On those molecules ωB97M-V (7%) and CCSD(T) (5%) met our marks. The highest step of one atom's removal didn't predict the measured activation energies of eight whole etches of Si and SiO₂, and missed our mark. Three of those, all by halogens or their atoms, had a stage for which no path to a stable product was found, and the other five were off by 0.8 eV on average (about 80%). These checks, and any counts of repeated searches, are from calculations in our DFT code, another code. The quickest 26 of 28 steps that were searched afresh in both codes had the same sort of outcome, though in one a search found only a part of the path. Their r²SCAN+rVV10 barriers and other energies differed by a mean 0.018 eV (under 2%), and by at most 0.05 eV but for two reaction energies (0.13 and 0.28 eV), whose searches probably found different products. The other 2 weren't compared. RPBE has no dispersion term, so can put a state that dispersion binds, as it does a large adsorbed molecule, far too high. The methods' agreement is therefore also counted without it."], "members": [{"member": "H₂O", "note": "Its own record lists a doubt.", "r²SCAN+rVV10": 0.18, "HSE06-D3(BJ)": 0.34, "rev-vdW-DF2": 0.21, "RPBE": 1.22}, {"member": "a group of the surface", "note": "Its own record lists a doubt.", "r²SCAN+rVV10": 1.21, "HSE06-D3(BJ)": 1.35, "rev-vdW-DF2": 1.17, "RPBE": 1.77}, {"member": "none", "note": "Its own record lists a doubt.", "r²SCAN+rVV10": 0.17, "HSE06-D3(BJ)": 0.3, "rev-vdW-DF2": 0.17, "RPBE": 0.82}], "agreement": {"margin": 0.03, "all methods but RPBE": {"on_each_member's_sign": {"agree": 3, "disagree": 0}, "on_each_pair's_order": {"agree": 2, "disagree": 0, "too_close_to_tell": 1}}, "all methods": {"on_each_member's_sign": {"agree": 3, "disagree": 0}, "on_each_pair's_order": {"agree": 2, "disagree": 0, "too_close_to_tell": 1}}, "HSE06-D3(BJ) against r²SCAN+rVV10": {"on_each_member's_sign": {"agree": 3, "disagree": 0}, "on_each_pair's_order": {"agree": 2, "disagree": 0, "too_close_to_tell": 1}, "mean_difference": 0.143, "mean_absolute_difference_as_percent_of_the_mean_size": 27.6, "mean_absolute_difference_in_changes_between_members_as_percent_of_their_mean_size": 2.9}, "rev-vdW-DF2 against r²SCAN+rVV10": {"on_each_member's_sign": {"agree": 3, "disagree": 0}, "on_each_pair's_order": {"agree": 2, "disagree": 0, "too_close_to_tell": 1}, "mean_difference": -0.00333, "mean_absolute_difference_as_percent_of_the_mean_size": 4.5, "mean_absolute_difference_in_changes_between_members_as_percent_of_their_mean_size": 6.7}, "RPBE against r²SCAN+rVV10": {"on_each_member's_sign": {"agree": 3, "disagree": 0}, "on_each_pair's_order": {"agree": 2, "disagree": 0, "too_close_to_tell": 1}, "mean_difference": 0.75, "mean_absolute_difference_as_percent_of_the_mean_size": 144.2, "mean_absolute_difference_in_changes_between_members_as_percent_of_their_mean_size": 46.2}}}, {"quantity": "the adsorption energy, in eV", "methods_and_checks": ["Plane-wave PAW DFT on slabs in VASP 6.6.1, with no zero-point terms. A learned potential proposed the structures, r²SCAN+rVV10 converged them, and any other method is a single point on those. Where 17 saddles from the same search were set against experiments, mostly for small molecules on silicon and metals, r²SCAN+rVV10's energy from the gas was off by 0.38 eV on average (70% of their mean size), and too low in 16. Against seven measured activation energies of eliminations from silanes, halodisilanes and germanes in the gas, r²SCAN+rVV10 with zero-point terms was off by 0.18 eV on average (8%), and missed our mark on the changes between like reactions (0.28 eV off, or about 100% of their mean size). On those molecules ωB97M-V (7%) and CCSD(T) (5%) met our marks. The highest step of one atom's removal didn't predict the measured activation energies of eight whole etches of Si and SiO₂, and missed our mark. Three of those, all by halogens or their atoms, had a stage for which no path to a stable product was found, and the other five were off by 0.8 eV on average (about 80%). These checks, and any counts of repeated searches, are from calculations in our DFT code, another code. The quickest 26 of 28 steps that were searched afresh in both codes had the same sort of outcome, though in one a search found only a part of the path. Their r²SCAN+rVV10 barriers and other energies differed by a mean 0.018 eV (under 2%), and by at most 0.05 eV but for two reaction energies (0.13 and 0.28 eV), whose searches probably found different products. The other 2 weren't compared. RPBE has no dispersion term, so can put a state that dispersion binds, as it does a large adsorbed molecule, far too high. The methods' agreement is therefore also counted without it."], "members": [{"member": "H₂O", "note": "Its own record lists a doubt.", "r²SCAN+rVV10": -1.46, "HSE06-D3(BJ)": -1.43, "rev-vdW-DF2": -1.39, "RPBE": -0.71}, {"member": "a group of the surface", "note": "Its own record lists a doubt.", "r²SCAN+rVV10": -0.87, "HSE06-D3(BJ)": -0.81, "rev-vdW-DF2": -0.81, "RPBE": -0.32}, {"member": "none", "note": "Its own record lists a doubt.", "r²SCAN+rVV10": -0.87, "HSE06-D3(BJ)": -0.81, "rev-vdW-DF2": -0.8, "RPBE": -0.32}], "agreement": {"margin": 0.03, "all methods but RPBE": {"on_each_member's_sign": {"agree": 3, "disagree": 0}, "on_each_pair's_order": {"agree": 2, "disagree": 0, "too_close_to_tell": 1}}, "all methods": {"on_each_member's_sign": {"agree": 3, "disagree": 0}, "on_each_pair's_order": {"agree": 2, "disagree": 0, "too_close_to_tell": 1}}, "HSE06-D3(BJ) against r²SCAN+rVV10": {"on_each_member's_sign": {"agree": 3, "disagree": 0}, "on_each_pair's_order": {"agree": 2, "disagree": 0, "too_close_to_tell": 1}, "mean_difference": 0.05, "mean_absolute_difference_as_percent_of_the_mean_size": 4.7, "mean_absolute_difference_in_changes_between_members_as_percent_of_their_mean_size": 5.1}, "rev-vdW-DF2 against r²SCAN+rVV10": {"on_each_member's_sign": {"agree": 3, "disagree": 0}, "on_each_pair's_order": {"agree": 2, "disagree": 0, "too_close_to_tell": 1}, "mean_difference": 0.0667, "mean_absolute_difference_as_percent_of_the_mean_size": 6.2, "mean_absolute_difference_in_changes_between_members_as_percent_of_their_mean_size": 1.7}, "RPBE against r²SCAN+rVV10": {"on_each_member's_sign": {"agree": 3, "disagree": 0}, "on_each_pair's_order": {"agree": 2, "disagree": 0, "too_close_to_tell": 1}, "mean_difference": 0.617, "mean_absolute_difference_as_percent_of_the_mean_size": 57.8, "mean_absolute_difference_in_changes_between_members_as_percent_of_their_mean_size": 33.9}}}, {"quantity": "the reaction energy, in eV", "methods_and_checks": ["Plane-wave PAW DFT on slabs in VASP 6.6.1, with no zero-point terms. A learned potential proposed the structures, r²SCAN+rVV10 converged them, and any other method is a single point on those. Where 17 saddles from the same search were set against experiments, mostly for small molecules on silicon and metals, r²SCAN+rVV10's energy from the gas was off by 0.38 eV on average (70% of their mean size), and too low in 16. Against seven measured activation energies of eliminations from silanes, halodisilanes and germanes in the gas, r²SCAN+rVV10 with zero-point terms was off by 0.18 eV on average (8%), and missed our mark on the changes between like reactions (0.28 eV off, or about 100% of their mean size). On those molecules ωB97M-V (7%) and CCSD(T) (5%) met our marks. The highest step of one atom's removal didn't predict the measured activation energies of eight whole etches of Si and SiO₂, and missed our mark. Three of those, all by halogens or their atoms, had a stage for which no path to a stable product was found, and the other five were off by 0.8 eV on average (about 80%). These checks, and any counts of repeated searches, are from calculations in our DFT code, another code. The quickest 26 of 28 steps that were searched afresh in both codes had the same sort of outcome, though in one a search found only a part of the path. Their r²SCAN+rVV10 barriers and other energies differed by a mean 0.018 eV (under 2%), and by at most 0.05 eV but for two reaction energies (0.13 and 0.28 eV), whose searches probably found different products. The other 2 weren't compared. RPBE has no dispersion term, so can put a state that dispersion binds, as it does a large adsorbed molecule, far too high. The methods' agreement is therefore also counted without it. A relay comes back unchanged, so it can't change this energy. Any differences here only show which forms of the surface and the product each case's search found."], "members": [{"member": "H₂O", "note": "Its own record lists a doubt. It's to the lowest product found, which is at another bond or site than the path. The path's own is -0.14 eV in r²SCAN+rVV10.", "r²SCAN+rVV10": -1.72, "HSE06-D3(BJ)": -1.6, "rev-vdW-DF2": -1.52, "RPBE": -1.13}, {"member": "a group of the surface", "note": "Its own record lists a doubt. It's to the lowest product found, which is at another bond or site than the path. The path's own is -0.33 eV in r²SCAN+rVV10.", "r²SCAN+rVV10": -1.72, "HSE06-D3(BJ)": -1.61, "rev-vdW-DF2": -1.52, "RPBE": -1.13}, {"member": "none", "note": "Its own record lists a doubt.", "r²SCAN+rVV10": -1.72, "HSE06-D3(BJ)": -1.61, "rev-vdW-DF2": -1.52, "RPBE": -1.13}], "agreement": {"margin": 0.03, "all methods but RPBE": {"on_each_member's_sign": {"agree": 3, "disagree": 0}, "on_each_pair's_order": {"agree": 0, "disagree": 0, "too_close_to_tell": 3}}, "all methods": {"on_each_member's_sign": {"agree": 3, "disagree": 0}, "on_each_pair's_order": {"agree": 0, "disagree": 0, "too_close_to_tell": 3}}, "HSE06-D3(BJ) against r²SCAN+rVV10": {"on_each_member's_sign": {"agree": 3, "disagree": 0}, "on_each_pair's_order": {"agree": 0, "disagree": 0, "too_close_to_tell": 3}, "mean_difference": 0.113, "mean_absolute_difference_as_percent_of_the_mean_size": 6.6, "mean_absolute_difference_in_changes_between_members_as_percent_of_their_mean_size": null}, "rev-vdW-DF2 against r²SCAN+rVV10": {"on_each_member's_sign": {"agree": 3, "disagree": 0}, "on_each_pair's_order": {"agree": 0, "disagree": 0, "too_close_to_tell": 3}, "mean_difference": 0.2, "mean_absolute_difference_as_percent_of_the_mean_size": 11.6, "mean_absolute_difference_in_changes_between_members_as_percent_of_their_mean_size": null}, "RPBE against r²SCAN+rVV10": {"on_each_member's_sign": {"agree": 3, "disagree": 0}, "on_each_pair's_order": {"agree": 0, "disagree": 0, "too_close_to_tell": 3}, "mean_difference": 0.59, "mean_absolute_difference_as_percent_of_the_mean_size": 34.3, "mean_absolute_difference_in_changes_between_members_as_percent_of_their_mean_size": null}}}]}